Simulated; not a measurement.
{"formula": "CsFeCl4", "space_group": "Pnma", "property": "surface energy and band edges", "of": {"face": "(1 0 0)", "termination": "Cl (out of 3 Cl), with Fe at 1.88 Å, 2 Cl (out of 3 Cl) at 2.00 Å and Cs at 3.13 Å beneath it as cut"}, "method": {"name": "r²SCAN+U+rVV10 (U = 2.5 eV on Fe) on a slab", "program": "dft"}, "notes": ["The cut isn't flat, but goes round some atoms.", "The cut breaks 9.2 Cs–Cl (3.50 to 3.52 Å) bonds per nm², for the two new faces together.", "With a U, the d or f electrons at a face may have several states, and no other was sought.", "The slab is bare and stoichiometric. A learned potential (PET-OMat) chose its cut and starting positions, from which r²SCAN+U+rVV10 relaxed it.", "The remaining notes are on the crystal's structure and ground state.", "In our tests on five chlorides and bromides, the gap in r²SCAN with a U was up to 1.5 eV too narrow.", "r²SCAN+U+rVV10 can choose the wrong magnetic order, or give one to a crystal that really has none."], "caution": "Some of these results are doubtful; see the notes after them.", "values": {"surface_energy_J_per_m2": null, "ionisation_energy_eV": null, "electron_affinity_eV": null}, "structure": {"cell": {"a": 11.643, "b": 7.02, "c": 9.254}, "sites": [["Cs", "4c", 0.1796, 0.25, 0.173], ["Fe", "4c", 0.0726, 0.25, 0.6926], ["Cl", "4c", 0.2281, 0.25, 0.5567], ["Cl", "4c", 0.4111, 0.25, 0.9311], ["Cl", "8d", 0.0824, -0.0013, 0.8353]], "relaxed_in": "r²SCAN+U+rVV10 (U = 2.5 eV on Fe)", "starting_structure": "a measured one from the Crystallography Open Database", "slab": {"atoms": 24, "thickness_A": 11.6, "surface_cell": {"a": 7.02, "b": 9.25, "gamma": 90.0}}}, "ground_state": {"method": "r²SCAN+U+rVV10", "program": "dft", "energy_above_hull_meV_per_atom": 9, "magnetic_order": "antiferromagnetic"}, "notes_on_the_results": {"notes": ["More than 3.5 Å below the face, neighbouring atoms move 1.0 Å against each other as the slab relaxes, so it may no longer be a piece of this crystal. So its figures are unreliable, and none is given as a value."], "on_the_method": {"known_error": "None applies, since it gives no value."}}, "run_times": {"this_property": ["The learned potential PET-OMat, first guess at the structure, which DFT may not use (24 atoms): 12 s on 4 vCPUs (AMD EPYC).", "The learned potential PET-OMat, screening and relaxations of candidate slabs, 4 runs: from 96 s (at most 96 atoms, 1 face) to 8.4 min (at most 96 atoms, 12 faces) on 16 vCPUs, summing to 16 min.", "r²SCAN+U+rVV10 relaxation in a fixed cell, 6 runs (6 k-points, spin-polarised, cell with vacuum): from 37 s (24 atoms, 5 steps) to 4.1 min (72 atoms, 8 steps) on 16 vCPUs (AMD EPYC), summing to 12 min.", "r²SCAN+U+rVV10 single point, 11 runs (spin-polarised): from 15 s (24 atoms, 18 k-points) to 71 s (72 atoms, 6 k-points, cell with vacuum) on 16 vCPUs (AMD EPYC), summing to 6.1 min.", "r²SCAN+U+rVV10 single point with band energies, 3 runs (spin-polarised): from 15 s (24 atoms, 12 k-points, bands at 1 k-point) to 2.7 min (72 atoms, 6 k-points, bands at 14 k-points, cell with vacuum) on 16 vCPUs (AMD EPYC), summing to 4.5 min.", "HSE06 single point with band energies (24 atoms, 12 k-points, bands at 1 k-point, spin-polarised): 81 s on 32 vCPUs (Intel Xeon).", "HSE06 single point, 2 runs (4 k-points, spin-polarised, cell with vacuum): 81 s (24 atoms) and 2.8 min (48 atoms) on 16 vCPUs (AMD EPYC).", "Together these used 12 vCPU-hours.", "These runs were for 4 cuts of its faces together."]}}